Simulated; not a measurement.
{"formula": "MgFe2O4", "space_group": "Imma", "property": "the electronic and static permittivities, Born charges and optical vibrations at Γ", "method": {"name": "the dielectric response, starting from the crystal as relaxed in r²SCAN+U (U = 2.5 eV on Fe)", "program": "our DFT code", "run_in": "r²SCAN+U, with HSE06's ε∞", "as_run": ["Our DFT code calculated the vibrations at Γ and the Born charges in r²SCAN+U, from the forces and the Berry phases with atoms moved, for the relaxed crystal, in its magnetic order. Perturbation theory here doesn't take that functional with spin, so the electronic permittivity is HSE06's, on the same structure. In our tests HSE06's electronic permittivity was 5% below the measured one in MnO, and 7 to 25% below PBEsol+U's in four oxides."], "by_quantity": ["birefringence: HSE06, on the structure from r²SCAN+U, of the electrons alone, at long wavelengths; in size", "electronic permittivity: HSE06, on the structure from r²SCAN+U", "refractive index: HSE06, on the structure from r²SCAN+U, of the electrons alone, at long wavelengths"], "in_general": "Perturbation theory gives the electronic permittivity and, except in most magnets, the Born charges. Where it can't take the ground state's functional, another stands in. Harmonic vibrations give the ions' part. Against measurements, r²SCAN's electronic permittivity was typically 5% off (HSE06's 2%), at worst 31% high or 66% low, and the top frequency 3%. Across 120 crystals, r²SCAN's static permittivity was typically 4% off below 20, and 21% above. Our DFT code gives the electrons' response and force constants. A repeat uses VASP. Our own scripts take slopes where runs give only forces or Berry phases, impose symmetry and sum rules, find the modes, and apply Gonze and Lee's formulas.", "caveats": ["The real crystal is a cubic spinel that is mostly inverse, with Mg and Fe mixed on the octahedral sites. This is an ordered model of the wholly inverse one, in Imma, whose a and b axes lie at 45° to the cube's."]}, "notes": ["Our DFT code calculated the vibrations at Γ and the Born charges in r²SCAN+U, from the forces and the Berry phases with atoms moved, for the relaxed crystal, in its magnetic order. Perturbation theory here doesn't take that functional with spin, so the electronic permittivity is HSE06's, on the same structure. In our tests HSE06's electronic permittivity was 5% below the measured one in MnO, and 7 to 25% below PBEsol+U's in four oxides."], "structure": {"cell": {"a": 5.928, "b": 5.93, "c": 8.367}, "sites": [["Mg", "4a", 0, 0, 0], ["Fe", "4c", 0.25, 0.25, 0.25], ["Fe", "4e", 0, 0.25, 0.6194], ["O", "8h", 0, 0.0133, 0.2483], ["O", "8i", 0.2406, 0.25, 0.0117]], "relaxed_in": "r²SCAN+U (U = 2.5 eV on Fe)", "starting_structure": "a guess, made by putting its elements into the structure of NiFe2O4 from the Materials Project"}, "values": {"electronic_permittivity": "4.67 (in HSE06, on the structure from r²SCAN+U)", "static_permittivity": 13.4, "refractive_index": "2.162 (in HSE06, on the structure from r²SCAN+U)", "birefringence": "0.063 (in HSE06, on the structure from r²SCAN+U)", "lowest_optical_vibration_at_Γ_in_cm⁻¹": "148 (in r²SCAN+U)", "highest_vibration_at_Γ_without_the_longitudinal_shift_in_cm⁻¹": "703 (in r²SCAN+U)", "highest_vibration_at_Γ_with_the_longitudinal_shift_in_cm⁻¹": 733}, "notes_on_the_results": {"notes": ["Electronic permittivity ε∞, with the ions held: 4.54 along a, 4.68 along b and 4.81 along c, with a mean of 4.67. Well below the gap and above the vibrations, the mean gives a refractive index of 2.162, and the birefringence is 0.063.", "Born charges in e, as means over directions: Mg +2.16 (principal values +1.81, +2.28 and +2.40), Fe1 +3.72 (principal values +3.28, +3.32 and +4.57), Fe2 +3.14 (principal values +2.76, +3.23 and +3.43), O1 −2.36 (principal values −3.26, −2.28 and −1.56), O2 −2.15 (principal values −3.19, −1.82 and −1.44).", "Static permittivity, with the ions free and the cell held: 15.6 along a, 11.7 along b and 12.8 along c, with a mean of 13.4. Of the 8.70 that the ions add to the mean, 2.44 comes from the vibration at 329 cm⁻¹ (kinetic energy 79% O and 17% Fe), 1.44 from that at 385 cm⁻¹ (58% O and 33% Fe) and 0.74 from that at 390 cm⁻¹ (48% O and 45% Fe). The lowest vibration that adds 0.1 or more is at 157 cm⁻¹ (72% Fe, 16% Mg and 12% O), and adds 0.48. The polar vibrations' mean frequency, weighted by what each adds and taken over inverse squares, is 324 cm⁻¹.", "Optical vibrations at Γ, without the longitudinal shift, run from 148 to 703 cm⁻¹, and number 39. The lowest one's kinetic energy is 83% Fe and 10% Mg, and the highest one's 100% O. With the field that a long polar wave brings, the highest frequency in any direction is 733 cm⁻¹, and that vibration's kinetic energy is 79% O and 16% Fe.", "For comparison, the crystal was relaxed again and calculated wholly in PBEsol, with a U of 3.5 eV on Fe. Its volume there is 0.4% smaller. That gives a mean electronic permittivity of 6.17 and a static one of 16.1, with the lowest vibration at 135 cm⁻¹."]}, "run_times": {"this_calculation": ["Our DFT code, r²SCAN+U finite-difference Γ-point phonons with their ground state (14 atoms, 5×5×5 k-mesh, spin-polarised): 4.5 min on 16 vCPUs (AMD EPYC).", "Our DFT code, r²SCAN+U single point with Berry-phase polarisation, 9 runs (14 atoms, 5×5×5 k-mesh, spin-polarised): 65 s to 2.2 min each on 4 vCPUs, summing to 15 min.", "Our DFT code, r²SCAN+U single point with Berry-phase polarisation, 7 runs (14 atoms, 5×5×5 k-mesh, spin-polarised): 46 s to 1.9 min each on 16 vCPUs, summing to 9.1 min.", "Our DFT code, HSE06 single point (14 atoms, 3×3×3 k-mesh, spin-polarised): 23 s on 16 vCPUs (Intel Xeon).", "Our DFT code, HSE06 DFPT permittivity and Born charges with their ground state (14 atoms, 3×3×3 k-mesh, 6×6×6 k-mesh for the field's response in a reduced basis, 2×2×2 k-mesh for the exact exchange in that response, spin-polarised): 37 min on 16 vCPUs (Intel Xeon).", "Our DFT code, PBEsol+U single point, 2 runs (14 atoms, spin-polarised): 8 s (4×4×4 k-mesh) and 12 s (300 k-points) on 4 vCPUs (AMD EPYC).", "Our DFT code, PBEsol+U relaxation (14 atoms, 4×4×4 k-mesh, spin-polarised, 5 steps): 9 s on 4 vCPUs (AMD EPYC).", "Our DFT code, PBEsol+U single point with band energies (14 atoms, 300 k-points, bands at 93 k-points, spin-polarised): 38 s on 16 vCPUs (Intel Xeon).", "Our DFT code, PBEsol+U single point with band energies (14 atoms, 300 k-points, bands at 4 k-points, spin-polarised): 11 s on 4 vCPUs (AMD EPYC).", "Our DFT code, PBEsol+U DFPT Γ-point phonons, permittivity and Born charges with their ground state (14 atoms, 5×5×5 k-mesh, 6×6×6 k-mesh for the field's response in a reduced basis, spin-polarised): 14 min on 16 vCPUs (Intel Xeon).", "Together these used 18 vCPU-hours."]}}